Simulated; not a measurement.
{"formula": "Pb3(XeF2)11(PF6)6", "space_group": "C2/m", "property": "band gap", "method": {"name": "HSE06, without phonons or spin–orbit coupling, but for the values that name the coupling", "program": "dft", "known_error": "In our tests on ten halides of Tl or Pb, HSE06 without spin–orbit coupling missed the measured gap by 0.3 eV on average, either way."}, "notes": ["The change that spin–orbit coupling makes to the gap is from HSE06 made self-consistent with it.", "HSE06's band edges weren't searched for again with the coupling, so its gap with that may really be narrower.", "In our tests on five halides of Tl or Pb, HSE06's gap with the coupling was 0.4 to 1.0 eV narrower than the measured one.", "Coordinates of k are in the reciprocal axes of the conventional cell."], "caution": "The crystal's structure or ground state is in some doubt; see the notes after the results.", "values": {"band_gap_eV": 4.41, "gap_type": "direct", "valence_top_at": "Γ", "conduction_bottom_at": "Γ", "least_direct_gap_eV": 4.41, "band_gap_with_spin_orbit_eV": 4.25, "least_direct_gap_with_spin_orbit_eV": 4.25}, "structure": {"cell": {"a": 12.777, "b": 11.414, "c": 18.087, "beta": 106.41}, "sites": [["Pb", "2a", 0, 0, 0], ["Pb", "4i", 0.381, 0, 0.6404], ["P", "4i", 0.1577, 0, 0.4419], ["P", "4i", 0.2053, 0, 0.8005], ["P", "4i", 0.3388, 0, 0.1937], ["Xe", "2b", 0, 0.5, 0], ["Xe", "4e", 0.25, 0.25, 0], ["Xe", "8j", 0.0681, 0.2216, 0.1993], ["Xe", "8j", 0.1147, 0.2669, 0.6], ["F", "4g", 0, 0.3239, 0], ["F", "4i", 0.0344, 0, 0.3898], ["F", "4i", 0.1025, 0, 0.8351], ["F", "4i", 0.1214, 0, 0.5203], ["F", "4i", 0.2025, 0, 0.3673], ["F", "4i", 0.2257, 0, 0.2154], ["F", "4i", 0.2888, 0, 0.4967], ["F", "4i", 0.2775, 0, 0.1021], ["F", "4i", 0.3119, 0, 0.765], ["F", "4i", 0.4043, 0, 0.2869], ["F", "4i", 0.4565, 0, 0.176], ["F", "8j", 0.0194, 0.3722, 0.4281], ["F", "8j", 0.0435, 0.3048, 0.2907], ["F", "8j", 0.0932, 0.1393, 0.1064], ["F", "8j", 0.1306, 0.1314, 0.9612], ["F", "8j", 0.161, 0.359, 0.8061], ["F", "8j", 0.1498, 0.1003, 0.7402], ["F", "8j", 0.1611, 0.1414, 0.4436], ["F", "8j", 0.2486, 0.1659, 0.6261], ["F", "8j", 0.2338, 0.4007, 0.1386]], "relaxed_in": "r²SCAN+rVV10", "starting_structure": "a measured one from the Crystallography Open Database"}, "ground_state": {"method": "r²SCAN+rVV10", "program": "dft", "energy_above_hull_meV_per_atom": 0, "band_gap_eV": 3.36, "band_gap_with_spin_orbit_eV": 3.19, "magnetic_order": "none"}, "notes_on_the_results": {"notes": ["The valence bands are as high at the zone-boundary point k = (0, 0, 0.5), to within 0.01 eV.", "The remaining notes are on the crystal's structure and ground state.", "The crystal's relaxation moved far from the starting structure.", "Its volume ends 5% smaller than in the measured structure from which it began. The calculation leaves out thermal and zero-point expansion.", "The ground state's band edges weren't searched for again with spin–orbit coupling, so its gap with that may be too wide."]}, "run_times": {"this_property": ["HSE06 single point with band energies, 2 runs (78 atoms, 4 k-points): 38 s (bands at 2 k-points) and 2.5 min (bands at 3 k-points) on 32 vCPUs.", "HSE06+SOC single point with band energies (78 atoms, 4 k-points, bands at 2 k-points): 5.4 min on 32 vCPUs (AMD EPYC).", "Together these used 4.6 vCPU-hours."]}}